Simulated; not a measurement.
{"formula": "Ga2TeS2", "space_group": "Cc", "property": "point defect", "of": {"defect": "S vacancy", "site": ["S", "4a", 0.1877, 0.0886, 0.6061]}, "method": {"name": "DD-RSH-CAM supercell at one k-point, with the atoms held where r²SCAN+rVV10 left them after a search in PBEsol, and corrected for its size", "program": "VASP 6.6.1, with our DFT code for the band gap and the permittivities, and pydefect 0.10.1 for the correction", "known_error": "Seven anion vacancies' levels were 0.2 eV from measured ones on average."}, "notes": ["Charges from +2 to −2 were calculated, in a supercell of 50 atoms whose images lie 10.5 Å apart. There, at one mean-value k-point, away from Γ, VASP relaxed 14 defect structures with PBEsol, and then, with r²SCAN+rVV10, the best at each charge that the defect held. A relaxation stops, often at its first step in the second functional, once it is predicted to gain under 4 meV more in the first or 8 meV in the second, and that gain is counted. One that runs out of steps may have up to 50 meV left. The size correction (after Kumagai and Oba) uses a static permittivity of 9.4 to 14.1 by axis. Of two sites it is on the one that is lowest at a charge of +2, by 0.04 eV in PBEsol. Its other charges were started only there, and on another site its levels may differ.", "Only the nearest neighbours are listed, so longer bonds may be left out.", "The remaining notes are on the crystal's structure and ground state.", "The gap in r²SCAN+rVV10 is typically 20 to 30% too narrow, by our tests.", "With spin–orbit coupling a gap in r²SCAN+rVV10 is usually too narrow, so it needn't be nearer the real one than the gap without."], "caution": "The crystal's structure or ground state is in some doubt; see the notes after the results.", "values": {"host_band_gap_eV": 2.9, "stable_charges": [2, 0, -2], "further_charges_may_be_stable": true, "transition_levels": [{"charges": "+2/0", "above_valence_band_eV": 0.55, "below_conduction_band_eV": 2.35}, {"charges": "0/-2", "above_valence_band_eV": 2.23, "below_conduction_band_eV": 0.67}]}, "structure": {"cell": {"a": 11.956, "b": 6.483, "c": 7.385, "beta": 119.77}, "sites": [["Ga", "4a", 0, 0.0707, 0], ["Ga", "4a", 0.1481, 0.4065, 0.4809], ["Te", "4a", 0.3529, 0.3598, 0.0979], ["S", "4a", 0.0313, 0.4126, 0.1149], ["S", "4a", 0.1877, 0.0886, 0.6061]], "relaxed_in": "r²SCAN+rVV10", "starting_structure": "a calculated one from the Open Quantum Materials Database"}, "ground_state": {"method": "r²SCAN+rVV10", "program": "our DFT code", "energy_above_hull_meV_per_atom": 58, "magnetic_order": "none"}, "notes_on_the_results": {"notes": ["VASP then ran DD-RSH-CAM on five of the defect's structures and on the perfect cell, with the atoms held. Those are the states that were stable in r²SCAN or might become so, and the hybrid hasn't tested any other charge. The valence-band top is the perfect cell's highest level, moved by r²SCAN's step from its k-point to the true top, and the gap of 2.9 eV is DD-RSH-CAM's by our DFT code. These values leave out spin–orbit coupling, which narrows the ground state's gap by 0.11 eV. DD-RSH-CAM's share of exact exchange falls from 100% at short range to 15% at long range, which is the inverse of the crystal's electronic permittivity, and is half way between at 0.4 Å.", "As the Fermi level rises through the gap, the defect's charge goes from +2 to 0, then −2. (+2/0) lies 0.55 eV above the valence-band top and 2.35 eV below the conduction-band bottom. It takes more than one electron at once (negative U), and there the charge +1 lies 0.41 eV higher. (0/−2) lies 2.23 eV above the valence-band top and 0.67 eV below the conduction-band bottom. It takes more than one electron at once, but there the charge −1 lies 0.02 eV higher, so near that a negative U isn't shown.", "Counting from the valence-band top, the study from r²SCAN+rVV10's energies, in HSE06's gap of 2.5 eV, has (+2/0) at 0.24 eV; (0/−1) at 1.89 eV; (−1/−2) at 1.93 eV. That puts (+2/0) 2.29 eV, (0/−1) 0.64 eV and (−1/−2) 0.60 eV below HSE06's conduction-band bottom.", "At a charge of +2, one Ga atom nearby moves 1.0 Å away from the site, and then has 1 S at 2.20 Å and 2 Te at 2.55 Å, while one other Ga atom moves 0.7 Å away from the site. At a charge of 0, its 2 nearest Ga (at first 2.22 Å away) move about 0.4 Å inwards. At a charge of −2, its 2 nearest Ga (at first 2.22 Å away) move about 0.55 Å inwards.", "The remaining notes are on the crystal's structure and ground state.", "The crystal lies 58 meV per atom above another structure of this formula, one from the Materials Project in space group I4_1md."]}, "run_times": {"this_property": ["Our DFT code, r²SCAN DFPT permittivity and Born charges with their ground state (10 atoms, 60 k-points, further k-points of its own for the field's response): 39 s on 16 vCPUs (Intel Xeon).", "Our DFT code, RPA@r²SCAN dielectric matrix at one q-point with its ground state (10 atoms, 4 k-points, 1,036 empty bands, 150 eV screening cutoff): 31 s on 16 vCPUs (Intel Xeon).", "Our DFT code, DD-RSH-CAM single point (10 atoms, 36 k-points): 64 s on 16 vCPUs (Intel Xeon).", "Our DFT code, DD-RSH-CAM's screened stand-in single point with band energies (10 atoms, 36 k-points, bands at 1 k-point): 43 s on 16 vCPUs (AMD EPYC).", "Our DFT code, r²SCAN single point, 2 runs (10 atoms): 8 s (36 k-points) and 23 s (180 k-points) on 4 vCPUs (AMD EPYC).", "Our DFT code, r²SCAN single point with band energies (10 atoms, 36 k-points, bands at 90 k-points): 10 s on 16 vCPUs (AMD EPYC).", "Our DFT code, r²SCAN single point with band energies, 3 runs (10 atoms): from 8 s (36 k-points, bands at 5 k-points) to 23 s (100 k-points, bands at 4 k-points) on 4 vCPUs, summing to 42 s.", "Our DFT code, HSE06 single point with band energies (10 atoms, 36 k-points, bands at 1 k-point): 84 s on 16 vCPUs (Intel Xeon).", "Our DFT code, r²SCAN DFPT Γ-point phonons, permittivity and Born charges with their ground state (10 atoms, 60 k-points, further k-points of its own for the field's response): 44 s on 16 vCPUs (AMD EPYC).", "pydefect, finite-size charge corrections, 19 runs: 2 to 3 s each on 4 vCPUs, summing to 42 s.", "Its runs, timed or not, include those on the perfect crystal, and the semilocal search for the defect's structures."]}}